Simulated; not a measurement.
{"formula": "Rb3BeH5", "space_group": "I4/mcm", "property": "refractive index and optical absorption", "method": {"name": "r²SCAN by independent particles, moved to HSE06's gap, without excitons, local fields, phonons or spin–orbit coupling", "program": "dft", "known_error": "In our tests on 54 crystals with direct gaps over 1.2 eV, it missed the refractive index measured below the gap by 3% on average, while Abbe numbers were about a quarter too high, and absorption near the edge was often only half the measured."}, "notes": ["The remaining notes are on the crystal's structure and ground state.", "The gap in r²SCAN is typically 20 to 30% too narrow, by our tests."], "values": {"refractive_index_at_long_wavelengths": 1.64, "electronic_permittivity": 2.67, "refractive_index_at_589_nm": 1.67, "refractive_index_at_589_nm_by_polarisation": {"across c": 1.66, "along c": 1.68}, "birefringence_at_long_wavelengths": 0.01, "birefringence_at_589_nm": 0.011, "abbe_number": 28, "onset_of_direct_absorption_at_1_per_μm_eV": 4.5, "onset_above_band_gap_eV": 0.04, "onset_of_direct_absorption_at_10_per_μm_eV": 5.73, "direct_absorption_at_589_nm_per_μm": 0, "efficiency_of_an_ideal_solar_cell_0.5_μm_thick_by_direct_absorption_percent": 0.0}, "structure": {"cell": {"a": 7.688, "c": 11.185}, "sites": [["Rb", "4a", 0, 0, 0.25], ["Rb", "8h", 0.1769, 0.6769, 0], ["Be", "4b", 0, 0.5, 0.25], ["H", "4c", 0, 0, 0], ["H", "16l", 0.1098, 0.6098, 0.3267]], "relaxed_in": "r²SCAN", "starting_structure": "a calculated one from the Alexandria database"}, "ground_state": {"method": "r²SCAN", "program": "dft", "energy_above_hull_meV_per_atom": 8, "magnetic_order": "none"}, "notes_on_the_results": {"notes": ["Every transition is moved up by 0.60 eV, which makes the least direct gap 4.49 eV, as in HSE06. The band gap in HSE06 is 4.46 eV, and without phonons nothing is absorbed between the two.", "The transition across r²SCAN's least direct gap, at Γ, is allowed: its Kane energy 2|p|²/m is 1.23 eV, as a mean over polarisations (1.8 across c and 0.00 along c). That is summed over the 2 transitions within about 0.03 eV of the lowest. Another strong transition lies only 0.12 eV higher, and isn't counted.", "Some polarisation reaches 1 per μm at 4.49 eV, and at 4.64 eV all of them do, a spread of 0.15 eV. By axis, it is first reached at 4.49 eV across c and 4.64 eV along c.", "Up to 11 eV, the mean ε₂, smoothed by 0.1 eV, has peaks of 4.0 at 6.8 eV and 4.0 at 7.5 eV.", "The onsets share the error of HSE06's gap. In our tests on crystals other than halides to which it gave 4 to 6 eV, HSE06 missed 14 measured band gaps by 0.4 eV on average, nearly always too narrow, and 28 edges of absorption by as much, either way."]}, "run_times": {"this_property": ["HSE06 single point with band energies (18 atoms, 16 k-points, bands at 1 k-point): 14 s on 16 vCPUs (Intel Xeon).", "r²SCAN single point with independent-particle optics (18 atoms, 75 k-points, 100 bands, k·p interpolation between the k-points): 28 s on 4 vCPUs (AMD EPYC).", "r²SCAN single point with independent-particle optics (18 atoms, 75 k-points, 1 k-point for the optics, 36 empty bands): 12 s on 4 vCPUs (Intel Xeon).", "Together these used 6.4 vCPU-minutes."]}}